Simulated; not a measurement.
{"formula": "MgCdSeS", "space_group": "R3m", "property": "dielectric response", "method": {"name": "r²SCAN perturbation theory for the field, and r²SCAN+rVV10 finite displacements for the vibrations, at 0 K", "program": "dft", "known_error": "In our tests against measurements, in r²SCAN, electronic permittivities of main-group and closed-shell compounds were typically 4% too high (65 crystals), and static ones under 20 were 4% off (85, mostly measured at room temperature)."}, "notes": ["The indices and the reflectance, at normal incidence, hold well below the gap and above the vibrations, and the polarisability is by Clausius and Mossotti's relation. A single permittivity is a mean over directions, and the single index and the reflectance follow from the mean electronic permittivity. The principal indices are listed lowest first, and the birefringence is their spread.", "Tensors have x along a and y in the plane of a and b, and a Born tensor is that of the atom at its site's listed position, with a row for each direction of the field.", "The listed frequencies are harmonic, at Γ and transverse, with each degenerate set given once. Stability away from Γ wasn't calculated.", "The static permittivity is for a cell that keeps its shape, so it leaves out any part from a piezoelectric strain.", "The remaining notes are on the crystal's structure and ground state.", "The gap in r²SCAN+rVV10 is typically 20 to 30% too narrow, by our tests."], "structure": {"cell": {"a": 4.15, "c": 20.441}, "sites": [["Mg", "3a", 0, 0, 0], ["Cd", "3a", 0, 0, 0.4907], ["Se", "3a", 0, 0, 0.8745], ["S", "3a", 0, 0, 0.3667]], "relaxed_in": "r²SCAN+rVV10", "starting_structure": "a calculated one from the Alexandria database"}, "values": {"static_permittivity": 7.8, "electronic_permittivity": 4.93, "ionic_permittivity": 2.87, "refractive_index": 2.22, "principal_refractive_indices": [2.2, 2.232, 2.232], "birefringence": 0.032, "reflectance_below_the_gap": 0.144, "electronic_polarisability_Å3_per_formula_unit": 13.8, "static_permittivity_tensor": [[7.84, 0, 0], [0, 7.84, 0], [0, 0, 7.73]], "electronic_permittivity_tensor": [[4.98, 0, 0], [0, 4.98, 0], [0, 0, 4.84]], "born_charges_e": [{"site": "Mg", "mean": 1.98, "tensor": [[1.89, 0, 0], [0, 1.89, 0], [0, 0, 2.16]]}, {"site": "Cd", "mean": 2.06, "tensor": [[2.13, 0, 0], [0, 2.13, 0], [0, 0, 1.92]]}, {"site": "Se", "mean": -2.03, "tensor": [[-2.07, 0, 0], [0, -2.07, 0], [0, 0, -1.93]]}, {"site": "S", "mean": -2.02, "tensor": [[-1.95, 0, 0], [0, -1.95, 0], [0, 0, -2.15]]}], "infrared_active_frequencies_cm-1": [55, 163, 180, 263, 286, 313], "permittivity_that_each_adds": [0.06, 0.18, 0.97, 0.1, 0.68, 0.87], "other_optical_frequencies_cm-1": [], "highest_polar_longitudinal_frequency_cm-1": 356}, "ground_state": {"method": "r²SCAN+rVV10", "program": "dft", "energy_above_hull_meV_per_atom": 68, "magnetic_order": "none"}, "notes_on_the_results": {"notes": ["Of the 2.87 that the ions add to the mean permittivity, 0.97 comes from the vibration at 180 cm⁻¹ (kinetic energy 62% Se and 38% Cd), 0.87 from that at 313 cm⁻¹ (56% Mg and 44% S) and 0.68 from that at 286 cm⁻¹ (80% Mg and 12% S). The lowest vibration that adds 0.1 or more is at 163 cm⁻¹ (50% Se and 46% Cd), and adds 0.18. The polar vibrations' mean frequency, weighted by what each adds and taken over inverse squares, is 225 cm⁻¹. That leaves out those under 163 cm⁻¹, which together add only 0.06.", "The lowest optical vibration's kinetic energy is 42% S, 34% Mg and 17% Cd, and the highest one's 56% Mg and 44% S."]}, "run_times": {"this_property": ["r²SCAN+rVV10 finite-difference Γ-point phonons with their ground state (4 atoms, 196 k-points): 27 s on 16 vCPUs (AMD EPYC).", "r²SCAN DFPT permittivity and Born charges with their ground state (4 atoms, 196 k-points, further k-points of its own for the field's response): 42 s on 4 vCPUs (AMD EPYC).", "Together these used 10 vCPU-minutes."]}}